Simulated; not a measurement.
{"formula": "ZnO", "space_group": "P6_3mc", "property": "the optical frequencies, with the atoms that move in each", "method": {"name": "lattice dynamics at Γ, starting from the crystal as relaxed in vdW-DF-cx", "program": "VASP 6.6.1", "run_in": "vdW-DF-cx", "as_run": ["VASP calculated the vibrations at Γ from displacements in vdW-DF-cx, for the relaxed crystal."], "in_general": "The harmonic frequencies at the zone centre of the primitive cell are calculated in the ground state's own method and magnetic order, for a metal or an insulator. They leave out the longitudinal shift, anharmonicity and the rest of the zone, so they can't show that a crystal is stable. Against 15 or more crystals' measurements, r²SCAN's and HSE06's highest frequency was typically 2 or 3% off, more if soft. Our DFT code gives the force constants, or VASP the forces on displaced atoms, from which our own scripts take them. The scripts impose the crystal's symmetry and the acoustic sum rule, and find the modes."}, "notes": ["VASP calculated the vibrations at Γ from displacements in vdW-DF-cx, for the relaxed crystal."], "structure": {"cell": {"a": 3.238, "c": 5.233}, "sites": [["Zn", "2b", "1/3", "2/3", 0], ["O", "2b", "1/3", "2/3", 0.3786]], "relaxed_in": "vdW-DF-cx", "starting_structure": "a measured one from the Crystallography Open Database"}, "values": {"lowest_optical_vibration_at_Γ_in_cm⁻¹": 86, "highest_vibration_at_Γ_without_the_longitudinal_shift_in_cm⁻¹": 529}, "notes_on_the_results": {"notes": ["Optical vibrations at Γ in cm⁻¹, each with the element that has the largest share of its kinetic energy: 86 (×2, 86% Zn), 251 (98% Zn), 369 (80% O), 387 (×2, 80% O), 420 (×2, 86% O), 529 (98% O). In a polar crystal these are the transverse frequencies.", "Each element's frequency in cm⁻¹, if one of its atoms moved in every primitive cell, all in step, with the other atoms held, as a root mean square over sites and directions: Zn 190 and O 394. That leaves out the forces between an atom and its own copies, the nearest 3.2 Å away, so an atom that moved alone could be far faster. The root mean square of all the frequencies at Γ, with the three acoustic ones as zero, is 309 cm⁻¹."]}, "run_times": {"this_calculation": ["VASP, vdW-DF-cx forces in one displaced cell for Γ phonons, 4 runs (4 atoms, 1,008 k-points): 75 to 98 s each on 16 vCPUs, summing to 5.7 min."]}}